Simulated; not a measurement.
{"formula": "Cs2CuI2Br4", "space_group": "I4/mmm", "property": "refractive index and optical absorption", "method": {"name": "r²SCAN+rVV10 by independent particles, moved to HSE06's gap, without excitons, local fields, phonons or spin–orbit coupling", "program": "dft", "known_error": "We have no test on magnets, and in our tests on 54 other crystals with direct gaps over 1.2 eV, it missed the refractive index measured below the gap by 3% on average."}, "notes": ["HSE06 can hold up moments and open a false gap in a compound of more than divalent copper that is really a metal.", "The onsets share the error of HSE06's gap. In our tests on 44 magnetic insulators of 3d metals, HSE06 missed the measured gap, mostly an edge of absorption, by 0.7 eV on average, and was usually too wide.", "Coordinates of k are in the reciprocal axes of the conventional cell.", "The remaining notes are on the crystal's structure and ground state.", "Without a U, the gap in r²SCAN+rVV10 of a compound with moments on an open d shell can be several times too narrow.", "r²SCAN+rVV10 can choose the wrong magnetic order, or give one to a crystal that really has none."], "caution": "Some of these results are doubtful; see the notes after them.", "structure": {"cell": {"a": 8.416, "c": 8.998}, "sites": [["Cs", "4d", 0, 0.5, 0.25], ["Cu", "2a", 0, 0, 0], ["I", "4e", 0, 0, 0.3473], ["Br", "8h", 0.2029, 0.2029, 0]], "relaxed_in": "r²SCAN+rVV10", "starting_structure": "a calculated one from the Alexandria database"}, "values": {"refractive_index_at_long_wavelengths": 2.17, "electronic_permittivity": 4.73, "refractive_index_at_589_nm": 2.53, "refractive_index_at_589_nm_by_polarisation": {"across c": 2.4, "along c": 2.76}, "birefringence_at_long_wavelengths": 0.312, "birefringence_at_589_nm": 0.361, "abbe_number": null, "onset_of_direct_absorption_at_1_per_μm_eV": 1.94, "onset_above_band_gap_eV": 0.61, "onset_of_direct_absorption_at_10_per_μm_eV": 2.49, "direct_absorption_at_589_nm_per_μm": 2.9, "efficiency_of_an_ideal_solar_cell_0.5_μm_thick_by_direct_absorption_percent": 16.8}, "ground_state": {"method": "r²SCAN+rVV10", "program": "dft", "energy_above_hull_meV_per_atom": 45, "magnetic_order": "ferromagnetic", "kind_of_order_is_decided_in_this_method": false}, "notes_on_the_results": {"notes": ["Every transition is moved up by 0.81 eV, which makes the least direct gap 1.58 eV, as in HSE06. The band gap in HSE06 is 1.33 eV, and without a phonon or the flip of a spin nothing is absorbed between the two.", "The transition across r²SCAN+rVV10's least direct gap, at a point near k = (0.59, 0, 0), is forbidden or nearly so: its Kane energy 2|p|²/m is under 0.01 eV. The first transition at that point whose mean Kane energy is 1 eV or more lies 1.53 eV higher.", "Direct absorption that is under 1 per μm, but can still matter in a thick piece, begins at the least direct gap of 1.58 eV.", "Some polarisation reaches 1 per μm at 1.92 eV, and at 2.14 eV all of them do, a spread of 0.22 eV. By axis, it is first reached at 1.92 eV across c and 2.14 eV along c.", "Up to 9 eV, the mean ε₂, smoothed by 0.1 eV, has 5 peaks, of which the lowest in energy and the most prominent are 3.9 at 2.7 eV, 6.3 at 3.6 eV, 1.3 at 4.5 eV and 4.9 at 8.2 eV.", "Light of 589 nm lies above the direct gap, so the index there is the real part of a complex one, which we haven't tested and which can change fast with the wavelength. The mean index rises by 0.3857 from 656 to 486 nm, for an Abbe number of 4.0, which doesn't count, since the crystal absorbs at or near those wavelengths.", "Sunlight (AM1.5G) offers 35.2 mA/cm² above the band gap of 1.33 eV, of which a film 500 nm thick on a mirror, with no reflection at its front, absorbs 17.9 by direct transitions. With only the radiative loss of a perfect absorber with that gap, a film's efficiency would be 16.8%. That is as uncertain as the absorption near the edge.", "The shift exceeds the gap that it corrects, so the strength of the absorption near the edge is uncertain. Where that absorption is strong, the index is uncertain too, even at long wavelengths. In a magnet one shift for all transitions is crude, and those within an ion's own shell, which colour many such crystals, are missing. Local fields, which are strong in a molecule or a molecular ion, would lower the index most along its bonds, and can halve the birefringence. If p, d or f levels of I form a band edge, spin–orbit coupling mixes them, which can brighten a weak or forbidden transition, though not one that parity forbids, and can shrink the spread between polarisations.", "The remaining notes are on the crystal's structure and ground state.", "The crystal's relaxation began in space group P-1 with 9 atoms in the primitive cell, and ended within 0.03 Å of the higher symmetry of space group I4/mmm.", "The magnetic order is undecided, since the lowest states are too close to rank with confidence. The spins lie 7.5 Å or more apart and hardly couple, so they would be paramagnetic at all but the lowest temperatures."]}, "run_times": {"this_property": ["HSE06 single point with band energies (9 atoms, 3×3×3 k-mesh, bands at 9 k-points, spin-polarised): 65 s on 16 vCPUs (Intel Xeon).", "r²SCAN+rVV10 single point with independent-particle optics (9 atoms, 150 k-points, 105 bands, k·p interpolation between the k-points, spin-polarised): 76 s on 16 vCPUs (Intel Xeon).", "r²SCAN+rVV10 single point with independent-particle optics (9 atoms, 150 k-points, 1 k-point for the optics, 16 empty bands, spin-polarised): 76 s on 16 vCPUs (Intel Xeon).", "Together these used 58 vCPU-minutes."]}}